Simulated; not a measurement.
{"formula": "W13Mo3", "space_group": "Amm2", "property": "optical response and colour of a metal", "method": {"name": "r²SCAN", "program": "dft", "known_error": "In our tests on 21 metals, its reflectance near 633 nm missed the measured one by 4 percentage points in the median, but by 19 to 28 in copper, TiN and AuAl₂, and in an earlier test by 38 in VN."}, "notes": ["The spectrum is that of independent particles, without local fields or spin–orbit coupling. The free electrons' damping isn't calculated, but taken as 0.1 eV. The transitions between bands are smeared by 0.1 eV, and their lifetimes, which would smooth peaks and dips, are left out.", "A reflectance is a flat surface's at normal incidence, and the colour is that of its mirror reflection in daylight. They and ε are means over polarisations. The film is free-standing and has that mean ε, and the sunlight is AM1.5G. The sphere is far smaller than the wavelength, and a value for a range is a mean over photon energy.", "The lowest plasmon is taken as the first energy at which ε₁ rises through zero with an ε₂ under 2, or under 5 if that zero is sharp. The strongest peak of energy loss can lie far higher. Over 8 eV ε₁ often grazes zero, so the plasmon can be many eV wide, and another zero could have counted. Its energy hasn't been tested against measurement."], "values": {"unscreened_plasma_energy_of_free_electrons_eV": 7.04, "polarisation_of_plasmon_and_onset": "none, as they are those of the mean ε", "lowest_plasmon_eV": 10.45, "interband_onset_eV": null, "reflectance_percent": {"450 nm": 52, "550 nm": 57, "633 nm": 55, "650 nm": 55}, "permittivity_at_633_nm": {"ε1": 6.6, "ε2": 27}, "interband_ε2": {"0.5 eV": 20, "0.75 eV": 27, "1 eV": 20, "1.25 eV": 17, "1.5 eV": 19, "2 eV": 27, "3 eV": 21, "5 eV": 22}, "colour_CIELAB": {"L*": 80, "a*": -2, "b*": 3, "C*": 4}, "sunlight_absorbed_by_an_opaque_piece_percent": 38, "daylight_through_a_10_nm_film_percent": 16, "width_of_hyperbolic_range_eV": 0.0, "absorption_of_a_small_sphere_in_water_um2_per_um3": {"400 to 700 nm": 10, "700 to 1350 nm": 5.5}, "mean_interband_ε2_from_800_to_2500_nm": 21}, "structure": {"cell": {"a": 6.332, "b": 8.953, "c": 8.953}, "sites": [["W", "2a", 0, 0, 0], ["W", "2a", 0, 0, 0.4991], ["W", "2b", 0.5, 0, 0.4993], ["W", "4c", 0.2501, 0, 0.7498], ["W", "4d", 0, 0.2497, 0.2496], ["W", "4e", 0.5, 0.2496, 0.2496], ["W", "8f", 0.2502, 0.2498, 0.9996], ["Mo", "2b", 0.5, 0, 0.9998], ["Mo", "4c", 0.2502, 0, 0.2495]], "relaxed_in": "r²SCAN", "starting_structure": "a calculated one from the Alexandria database"}, "ground_state": {"method": "r²SCAN", "program": "dft", "energy_above_hull_meV_per_atom": 3, "magnetic_order": "none"}, "notes_on_the_results": {"notes": ["The mean ε₁ first rises through zero at 1.48 eV, but with an ε₂ of 20 that is too damped to count as a plasmon. The lowest zero that is sharp, or has little loss, is the plasmon at 10.45 eV.", "Up to 8 eV, the mean ε₂ of the transitions between bands has local peaks of 28 at 2.1 eV and 27 at 5.4 eV. It is already over 1 at 0.3 eV, the lowest energy that is looked at, so no onset is given. A clear window, in which it stays under 1 just above the plasmon, is looked for only where the plasmon lies under 5 eV.", "The absorption of a small sphere of it in water has no strong, clear peak between 0.5 and 5 eV, but rises to 22 μm² per μm³ by 5 eV. The sphere's plasmon needs ε₁ near −3.5 and a small ε₂.", "From 5.23 eV to 5.29 eV, ε₁ is negative for one polarisation and positive for another. But to count as hyperbolic it has to be larger in size than ε₂ in both, and no such range is 0.05 eV wide. Within that stretch it comes nearest at 5.25 eV, where ε is 0.31 + 23i along a, −0.50 + 25i along b and −0.06 + 25i along c."]}, "run_times": {"this_property": ["r²SCAN single point with independent-particle optics (16 atoms, 250 k-points, 272 bands, k·p interpolation between the k-points): 3.7 min on 4 vCPUs (AMD EPYC)."]}}